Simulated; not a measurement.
{"formula": "La2ZnVO6", "space_group": "P2_1/c", "property": "orbital make-up of the electronic states", "method": {"name": "r²SCAN+U (U = 1 eV on V), with Löwdin's projections of the states", "program": "our DFT code", "known_error": "In our tests on eleven compounds of Cr to Ni, VASP's U, which acts on other orbitals than our DFT code's, gave the d states 1 to 9 points more of the valence edge, in one made the lowest empty state another band's, and moved the d states' centre up by up to 0.4 eV and the anion's p down by up to 0.6 in the five where those were compared, while another choice of orbitals often changes a share by 10 to 60% of itself."}, "notes": ["Our DFT code projects the states on free atoms' orbitals, made orthogonal by Löwdin's method, and our own script averages over energy, so counts and shares are approximate.", "A shell's centre is the mean energy of the middle 80% of its filled states, over all its element's atoms, and its marks are the means around their 10% and 90% points. Its count includes its share of the bonds, so a formally empty shell has one too.", "What a shell has below the lowest energy that is counted, as in the 2s bands of N, O and F, is left out, so its count can be short.", "In our tests against measurement (in arXiv:1505.05245 and arXiv:2007.11150), r²SCAN put the d states of Zn and Cd 1.6 to 3.2 eV too high.", "Energies are from the valence-band top, and states are counted down to −12 eV, or −17 for Zn 3d. A shell may have gaps between its marks, so its centre is a mean and needn't be a level. Weight in a distant band can pull a mark far out, and the centre too.", "The U lowers the filled states of the shell that it acts on and raises the empty ones, so these figures depend on its size.", "The shares of the highest filled and the lowest empty state are means over any states that are degenerate with them. Those within 0.3 eV can differ, since a flatter band nearby can outweigh that state.", "The rest of the states lies in shells that aren't named, such as most elements' outer s, or in no orbital, as between the atoms. Most metals' empty p shells aren't projected on, so their neighbours' counts and shares take in part of that weight.", "The d shell of La is wide enough to take in part of the neighbours' states, so its weight in the filled states can be too high.", "The f shell of La is empty in the free atom, so its count is mixed in from other states, and its weight in the filled states depends much on the projection.", "The remaining notes are on the crystal's structure and ground state.", "r²SCAN+U can choose the wrong magnetic order, or give one to a crystal that really has none.", "A U can give moments to a compound with one d electron that really has none, as it does the metal SrVO₃, and VO₂, whose ions really pair."], "caution": "The crystal's structure or ground state is in some doubt; see the notes after the results.", "values": {"filled_shells": {"La 5d": {"electrons_per_atom": 1.1, "centre_eV": -3.99, "lower_mark_eV": -5.9, "upper_mark_eV": -2.2}, "La 4f": {"electrons_per_atom": 0.2, "centre_eV": -2.98, "lower_mark_eV": -5.1, "upper_mark_eV": -1.8}, "Zn 3d": {"electrons_per_atom": 9.9, "centre_eV": -5.59, "lower_mark_eV": -6.4, "upper_mark_eV": -3.0}, "V 3d": {"electrons_per_atom": 2.9, "centre_eV": -3.53, "lower_mark_eV": -5.8, "upper_mark_eV": -0.1}, "O 2p": {"electrons_per_atom": 4.9, "centre_eV": -3.42, "lower_mark_eV": -5.8, "upper_mark_eV": -1.8}}, "shares_within_0.3_eV_of_the_valence_band_top_percent": {"V 3d": 64, "O 2p": 29, "La 5d": 3, "La 4f": 1, "the rest": 2}, "shares_within_0.3_eV_of_the_conduction_band_bottom_percent": {"V 3d": 76, "O 2p": 17, "La 5d": 3, "La 4f": 2, "the rest": 2}, "shares_of_the_highest_filled_state_percent": {"V 3d": 61, "O 2p": 34, "La 5d": 2, "La 4f": 1, "Zn 3d": 1, "the rest": 2}, "shares_of_the_lowest_empty_state_percent": {"V 3d": 77, "O 2p": 14, "La 5d": 5, "La 4f": 1, "Zn 3d": 1, "the rest": 2}}, "structure": {"cell": {"a": 5.573, "b": 5.636, "c": 9.528, "beta": 125.62}, "sites": [["La", "4e", 0.2385, 0.0376, 0.7495], ["Zn", "2a", 0, 0, 0], ["V", "2d", 0.5, 0, 0.5], ["O", "4e", 0.1792, 0.2063, 0.4587], ["O", "4e", 0.2502, 0.7199, 0.4561], ["O", "4e", 0.342, 0.015, 0.2651]], "relaxed_in": "r²SCAN+U (U = 1 eV on V)", "starting_structure": "a calculated one from the Alexandria database"}, "ground_state": {"method": "r²SCAN+U", "program": "our DFT code", "energy_above_hull_meV_per_atom": 1, "magnetic_order": "antiferromagnetic"}, "notes_on_the_results": {"notes": ["The remaining notes are on the crystal's structure and ground state.", "The electrons with a U may settle in several states, and this is the lowest that a search found in this cell."]}, "run_times": {"this_property": ["Our DFT code, r²SCAN+U single point with density of states (40 atoms, 4×4×4 k-mesh, 7×7×7 k-mesh for the density of states, spin-polarised): 4.6 min on 16 vCPUs (AMD EPYC)."]}}